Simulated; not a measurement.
{"formula": "CaSi2", "space_group": "R-3m", "property": "orbital make-up of the electronic states", "method": {"name": "r²SCAN, with Löwdin's projections of the states", "program": "our DFT code", "known_error": "In our tests on 61 crystals, our DFT code and VASP agreed within 0.05 eV on a centre and 1 point on a share nine times in ten, but another choice of orbitals often changes a share by 10 to 60% of itself, and typically moves a centre by 0.1 eV, or by 0.3 for an early metal's d and 0.7 for a metal's p."}, "notes": ["Our DFT code projects the states on free atoms' orbitals, made orthogonal by Löwdin's method, and our own script averages over energy, so counts and shares are approximate.", "A shell's centre is the mean energy of the middle 80% of its filled states, over all its element's atoms, and its marks are the means around their 10% and 90% points. Its count includes its share of the bonds, so a formally empty shell has one too.", "Energies are from the Fermi level, and states are counted down to −17 eV. A shell may have gaps between its marks, so its centre is a mean and needn't be a level. Weight in a distant band can pull a mark far out, and the centre too.", "Densities of states are of both spins, and are converged to about 5%, except beside narrow peaks and in dips. Those at the Fermi level are averaged over about 0.1 eV, so beside a steep edge they take in its tail.", "The rest of the states lies in shells that aren't named, such as most elements' outer s, or in no orbital, as between the atoms. Most metals' empty p shells aren't projected on, so their neighbours' counts and shares take in part of that weight.", "The empty d shell of Ca is projected on for the shares, and not for the counts.", "The d shell of Ca is wide enough to take in part of the neighbours' states, so its weight at the Fermi level can be too high."], "values": {"filled_shells": {"Si 3p": {"electrons_per_atom": 3.2, "centre_eV": -3.49, "lower_mark_eV": -7.9, "upper_mark_eV": -1.5}}, "states_at_the_fermi_level_per_eV_per_atom": 0.22, "mean_states_per_eV_per_atom_in_ranges_from_the_fermi_level": {"−1.5 to 0 eV": 0.17, "−0.3 to 0 eV": 0.087, "0 to 0.3 eV": 0.41, "0 to 1.5 eV": 0.43}, "shares_at_the_fermi_level_percent": {"Ca 3d": 53, "Si 3p": 26, "the rest": 21}, "states_at_the_fermi_level_per_eV_per_atom_of_its_element": {"Ca 3d": 0.35, "Si 3p": 0.085}}, "structure": {"cell": {"a": 3.837, "c": 15.823}, "sites": [["Ca", "3a", 0, 0, 0], ["Si", "6c", 0, 0, 0.197]], "relaxed_in": "r²SCAN", "starting_structure": "a calculated one from the Materials Project"}, "ground_state": {"method": "r²SCAN", "program": "our DFT code", "energy_above_hull_meV_per_atom": 0, "magnetic_order": "none"}, "notes_on_the_results": {"notes": ["Within 1.5 eV of the Fermi level the density of states, per eV and atom and averaged over about 0.1 eV, is highest (0.56) at the lower end of that range. Within 1.5 eV of the Fermi level it is lowest (0.053) at −0.25 eV."]}, "run_times": {"this_property": ["Our DFT code, r²SCAN single point with density of states, 2 runs (3 atoms, 11×11×11 k-mesh, 20×20×20 k-mesh for the density of states): 7 to 8 s each on 4 vCPUs (AMD EPYC).", "Of these, the runs added for the analysis of the shells used 28 vCPU-seconds.", "Of these, the runs added for the analysis of the Fermi level used 32 vCPU-seconds."]}}